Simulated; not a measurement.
{"formula": "SrGaSiH", "space_group": "P3m1", "property": "orbital make-up of the electronic states", "method": {"name": "r²SCAN, with Löwdin's projections of the states", "program": "our DFT code", "known_error": "In our tests on 61 crystals, our DFT code and VASP agreed within 0.05 eV on a centre and 1 point on a share nine times in ten, but another choice of orbitals often changes a share by 10 to 60% of itself, and typically moves a centre by 0.1 eV, or by 0.3 for an early metal's d and 0.7 for a metal's p."}, "notes": ["Our DFT code projects the states on free atoms' orbitals, made orthogonal by Löwdin's method, and our own script averages over energy, so counts and shares are approximate.", "A shell's centre is the mean energy of the middle 80% of its filled states, over all its element's atoms, and its marks are the means around their 10% and 90% points. Its count includes its share of the bonds, so a formally empty shell has one too.", "Energies are from the valence-band top, and states are counted down to −12 eV, or −17 for Ga 4s, Ga 4p and Si 3p. A shell may have gaps between its marks, so its centre is a mean and needn't be a level. Weight in a distant band can pull a mark far out, and the centre too.", "The shares of the highest filled and the lowest empty state are means over any states that are degenerate with them. Those within 0.3 eV can differ, since a flatter band nearby can outweigh that state.", "The rest of the states lies in shells that aren't named, such as most elements' outer s, or in no orbital, as between the atoms. Most metals' empty p shells aren't projected on, so their neighbours' counts and shares take in part of that weight.", "The empty d shell of Sr is projected on for the shares, and not for the counts.", "The d shell of Sr is wide enough to take in part of the neighbours' states, so its weight in the filled states can be too high."], "structure": {"cell": {"a": 4.164, "c": 4.987}, "sites": [["Sr", "1a", 0, 0, 0], ["Ga", "1b", "1/3", "2/3", 0.4499], ["Si", "1c", "2/3", "1/3", 0.5525], ["H", "1b", "1/3", "2/3", 0.1006]], "relaxed_in": "r²SCAN", "starting_structure": "a calculated one from the Materials Project"}, "values": {"filled_shells": {"Ga 4s": {"electrons_per_atom": 1.1, "centre_eV": -7.53, "lower_mark_eV": -9.8, "upper_mark_eV": -2.9}, "Ga 4p": {"electrons_per_atom": 2.3, "centre_eV": -3.84, "lower_mark_eV": -7.8, "upper_mark_eV": -1.3}, "Si 3p": {"electrons_per_atom": 3.4, "centre_eV": -2.08, "lower_mark_eV": -5.9, "upper_mark_eV": -0.8}, "H 1s": {"electrons_per_atom": 1.3, "centre_eV": -4.65, "lower_mark_eV": -7.8, "upper_mark_eV": -1.1}}, "shares_within_0.3_eV_of_the_valence_band_top_percent": {"Si 3p": 57, "H 1s": 20, "Sr 4d": 8, "Ga 4p": 8, "Ga 4s": 1, "the rest": 6}, "shares_within_0.3_eV_of_the_conduction_band_bottom_percent": {"Sr 4d": 42, "Ga 4p": 26, "Si 3p": 7, "Ga 4s": 7, "H 1s": 1, "the rest": 17}, "shares_of_the_highest_filled_state_percent": {"Si 3p": 58, "H 1s": 31, "Sr 4d": 2, "Ga 4p": 1, "the rest": 8}, "shares_of_the_lowest_empty_state_percent": {"Sr 4d": 45, "Ga 4p": 27, "Ga 4s": 6, "Si 3p": 4, "H 1s": 2, "the rest": 16}}, "ground_state": {"method": "r²SCAN", "program": "our DFT code", "energy_above_hull_meV_per_atom": 0, "magnetic_order": "none"}, "notes_on_the_results": {"notes": ["The remaining notes are on the crystal's structure and ground state.", "At its size, the gap in r²SCAN is typically 20 to 40% too narrow, by our tests, and can be under half the real one."]}, "run_times": {"this_property": ["Our DFT code, r²SCAN single point with density of states, 2 runs (4 atoms, 384 k-points, 2,475-point k-mesh for the density of states): 21 s each on 4 vCPUs (Intel Xeon).", "Of these, the runs added for the analysis of the shells (methods run: r²SCAN) used 84 vCPU-seconds.", "Of these, the runs added for the analysis of the band edges (methods run: r²SCAN) used 84 vCPU-seconds.", "A calculation may also rest on runs that weren't added for it."]}}